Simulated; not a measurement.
{"formula": "C10H12INO6S", "space_group": "P1", "property": "electric field gradients and quadrupole couplings", "method": {"name": "r²SCAN+rVV10", "program": "dft", "known_error": "In our tests on 74 crystals, 83 quadrupole couplings of various elements lay typically 10% from the measured ones, and within 25% four times in five, though small ones can be far off."}, "notes": ["The gradients are for atoms at rest. Vzz is the tensor's principal value of largest size. A coupling is the size of eQVzz/h, for the isotope's tabulated quadrupole moment Q (Stone, IAEA, INDC(NDS)-0833, 2021). A site's number counts its element's sites in the structure's order.", "Spin–orbit coupling is left out, which can move the gradients at and beside I. In our tests it moved some heavy elements' by next to nothing, and Bi's in Bi₂Se₃ by over half.", "Our tests had no ²H, and no ¹⁴N in a molecule. Where water or a CH₃, NH₃ or NH₄ group turns, a measured coupling is an average, and can be far smaller.", "The remaining notes are on the crystal's structure and ground state.", "In a crystal of molecules, the gap in r²SCAN+rVV10 was typically 35 to 45% narrower than by G₀W₀ in our tests."], "caution": "Some of these results are doubtful; see the notes after them.", "structure": {"cell": {"a": 7.275, "b": 7.991, "c": 11.037, "alpha": 100.48, "beta": 96.08, "gamma": 99.83}, "sites": [["C", "1a", 0, 0, 0], ["C", "1a", 0.0068, 0.0357, 0.1287], ["C", "1a", 0.094, 0.5329, 0.6276], ["C", "1a", 0.1209, 0.6536, 0.5354], ["C", "1a", 0.2167, 0.9478, 0.5198], ["C", "1a", 0.273, 0.4627, 0.6528], ["C", "1a", 0.3766, 0.049, 0.8692], ["C", "1a", 0.4076, 0.9326, 0.9614], ["C", "1a", 0.4444, 0.6489, 0.9767], ["C", "1a", 0.567, 0.1197, 0.8334], ["C", "1a", 0.5901, 0.6799, 0.322], ["C", "1a", 0.6164, 0.5461, 0.382], ["C", "1a", 0.6313, 0.8503, 0.3888], ["C", "1a", 0.6794, 0.58, 0.5092], ["C", "1a", 0.6962, 0.886, 0.5155], ["C", "1a", 0.7181, 0.751, 0.5756], ["C", "1a", 0.9335, 0.6934, 1.0007], ["C", "1a", 0.9462, 0.731, 0.1297], ["C", "1a", 0.9611, 0.8275, 0.9364], ["C", "1a", 0.9806, 0.9025, 0.1938], ["H", "1a", 0.0649, 0.6069, 0.7144], ["H", "1a", 0.0842, 0.9924, 0.5048], ["H", "1a", 0.2545, 0.3811, 0.7216], ["H", "1a", 0.3008, 0.3852, 0.5672], ["H", "1a", 0.3251, 0.0531, 0.5741], ["H", "1a", 0.284, 0.9707, 0.7871], ["H", "1a", 0.2601, 0.8962, 0.4317], ["H", "1a", 0.3519, 0.2638, 1.0068], ["H", "1a", 0.3222, 0.6117, 0.0222], ["H", "1a", 0.3917, 0.5695, 0.6892], ["H", "1a", 0.4704, 0.538, 0.9126], ["H", "1a", 0.548, 0.1975, 0.7633], ["H", "1a", 0.5355, 0.6508, 0.2238], ["H", "1a", 0.5683, 0.7058, 0.0453], ["H", "1a", 0.6341, 0.0135, 0.7959], ["H", "1a", 0.6137, 0.9549, 0.3414], ["H", "1a", 0.659, 0.2018, 0.9147], ["H", "1a", 0.728, 0.0183, 0.5678], ["H", "1a", 0.7639, 0.7775, 0.6749], ["H", "1a", 0.9014, 0.5601, 0.9503], ["H", "1a", 0.9398, 0.3161, 0.4929], ["H", "1a", 0.923, 0.6267, 0.1801], ["H", "1a", 0.9529, 0.8004, 0.8361], ["H", "1a", 0.9845, 0.9325, 0.2939], ["O", "1a", 0.0221, 0.3209, 0.9798], ["O", "1a", 0.0856, 0.6072, 0.4228], ["O", "1a", 0.1911, 0.8158, 0.5942], ["O", "1a", 0.2338, 0.2446, 0.3618], ["O", "1a", 0.3546, 0.3596, 0.164], ["O", "1a", 0.4064, 0.7724, 0.9012], ["O", "1a", 0.4374, -0.021, 0.0742], ["O", "1a", 0.6009, 0.258, 0.5275], ["O", "1a", 0.7165, 0.4868, 0.7211], ["O", "1a", 0.714, 0.352, 0.1478], ["O", "1a", 0.8614, 0.2167, 0.3374], ["O", "1a", 0.9823, 0.0909, 0.7859], ["N", "1a", 0.2904, 0.1932, 0.9198], ["N", "1a", 0.9363, 0.3886, 0.5802], ["S", "1a", 0.0627, 0.1619, 0.9132], ["S", "1a", 0.7237, 0.4176, 0.5924], ["I", "1a", 0.0537, 0.2854, 0.2503], ["I", "1a", 0.5515, 0.2988, 0.2545]], "relaxed_in": "r²SCAN+rVV10", "starting_structure": "a measured one from the Crystallography Open Database"}, "values": {"sites": {"C1": {"Vzz_1e21_V_per_m2": -1.69, "asymmetry": 0.7}, "C2": {"Vzz_1e21_V_per_m2": -2.25, "asymmetry": 0.04}, "C3": {"Vzz_1e21_V_per_m2": 2.71, "asymmetry": 0.55}, "C4": {"Vzz_1e21_V_per_m2": 3.71, "asymmetry": 0.97}, "C5": {"Vzz_1e21_V_per_m2": 5.4, "asymmetry": 0.06}, "C6": {"Vzz_1e21_V_per_m2": 1.6, "asymmetry": 0.24}, "C7": {"Vzz_1e21_V_per_m2": 2.84, "asymmetry": 0.59}, "C8": {"Vzz_1e21_V_per_m2": 3.71, "asymmetry": 0.97}, "C9": {"Vzz_1e21_V_per_m2": 5.26, "asymmetry": 0.05}, "C10": {"Vzz_1e21_V_per_m2": 1.45, "asymmetry": 0.15}, "C11": {"Vzz_1e21_V_per_m2": 3.19, "asymmetry": 0.27}, "C12": {"Vzz_1e21_V_per_m2": -2.27, "asymmetry": 0.12}, "C13": {"Vzz_1e21_V_per_m2": 3.42, "asymmetry": 0.12}, "C14": {"Vzz_1e21_V_per_m2": -1.67, "asymmetry": 0.63}, "C15": {"Vzz_1e21_V_per_m2": 3.66, "asymmetry": 0.13}, "C16": {"Vzz_1e21_V_per_m2": 3.05, "asymmetry": 0.32}, "C17": {"Vzz_1e21_V_per_m2": 3.76, "asymmetry": 0.17}, "C18": {"Vzz_1e21_V_per_m2": 3.51, "asymmetry": 0.15}, "C19": {"Vzz_1e21_V_per_m2": 2.93, "asymmetry": 0.32}, "C20": {"Vzz_1e21_V_per_m2": 3.24, "asymmetry": 0.26}, "H1": {"Vzz_1e21_V_per_m2": 2.69, "asymmetry": 0.04, "isotope": "2H", "quadrupole_coupling_size_MHz": 0.186, "highest_NQR_line_MHz": 0.141}, "H2": {"Vzz_1e21_V_per_m2": 2.74, "asymmetry": 0.08, "isotope": "2H", "quadrupole_coupling_size_MHz": 0.189, "highest_NQR_line_MHz": 0.146}, "H3": {"Vzz_1e21_V_per_m2": 2.77, "asymmetry": 0.04, "isotope": "2H", "quadrupole_coupling_size_MHz": 0.191, "highest_NQR_line_MHz": 0.145}, "H4": {"Vzz_1e21_V_per_m2": 2.66, "asymmetry": 0.03, "isotope": "2H", "quadrupole_coupling_size_MHz": 0.184, "highest_NQR_line_MHz": 0.139}, "H5": {"Vzz_1e21_V_per_m2": 2.78, "asymmetry": 0.09, "isotope": "2H", "quadrupole_coupling_size_MHz": 0.192, "highest_NQR_line_MHz": 0.149}, "H6": {"Vzz_1e21_V_per_m2": 2.59, "asymmetry": 0.04, "isotope": "2H", "quadrupole_coupling_size_MHz": 0.179, "highest_NQR_line_MHz": 0.136}, "H7": {"Vzz_1e21_V_per_m2": 2.78, "asymmetry": 0.08, "isotope": "2H", "quadrupole_coupling_size_MHz": 0.192, "highest_NQR_line_MHz": 0.148}, "H8": {"Vzz_1e21_V_per_m2": 2.75, "asymmetry": 0.2, "isotope": "2H", "quadrupole_coupling_size_MHz": 0.19, "highest_NQR_line_MHz": 0.152}, "H9": {"Vzz_1e21_V_per_m2": 2.71, "asymmetry": 0.09, "isotope": "2H", "quadrupole_coupling_size_MHz": 0.187, "highest_NQR_line_MHz": 0.144}, "H10": {"Vzz_1e21_V_per_m2": 2.81, "asymmetry": 0.03, "isotope": "2H", "quadrupole_coupling_size_MHz": 0.194, "highest_NQR_line_MHz": 0.147}, "H11": {"Vzz_1e21_V_per_m2": 2.77, "asymmetry": 0.1, "isotope": "2H", "quadrupole_coupling_size_MHz": 0.191, "highest_NQR_line_MHz": 0.148}, "H12": {"Vzz_1e21_V_per_m2": 2.8, "asymmetry": 0.04, "isotope": "2H", "quadrupole_coupling_size_MHz": 0.194, "highest_NQR_line_MHz": 0.147}, "H13": {"Vzz_1e21_V_per_m2": 2.84, "asymmetry": 0.07, "isotope": "2H", "quadrupole_coupling_size_MHz": 0.196, "highest_NQR_line_MHz": 0.15}, "H14": {"Vzz_1e21_V_per_m2": 2.77, "asymmetry": 0.1, "isotope": "2H", "quadrupole_coupling_size_MHz": 0.192, "highest_NQR_line_MHz": 0.148}, "H15": {"Vzz_1e21_V_per_m2": 2.84, "asymmetry": 0.03, "isotope": "2H", "quadrupole_coupling_size_MHz": 0.196, "highest_NQR_line_MHz": 0.148}, "H16": {"Vzz_1e21_V_per_m2": 2.9, "asymmetry": 0.05, "isotope": "2H", "quadrupole_coupling_size_MHz": 0.2, "highest_NQR_line_MHz": 0.153}, "H17": {"Vzz_1e21_V_per_m2": 2.68, "asymmetry": 0.03, "isotope": "2H", "quadrupole_coupling_size_MHz": 0.185, "highest_NQR_line_MHz": 0.14}, "H18": {"Vzz_1e21_V_per_m2": 2.82, "asymmetry": 0.04, "isotope": "2H", "quadrupole_coupling_size_MHz": 0.195, "highest_NQR_line_MHz": 0.148}, "H19": {"Vzz_1e21_V_per_m2": 2.89, "asymmetry": 0.05, "isotope": "2H", "quadrupole_coupling_size_MHz": 0.2, "highest_NQR_line_MHz": 0.152}, "H20": {"Vzz_1e21_V_per_m2": 2.79, "asymmetry": 0.04, "isotope": "2H", "quadrupole_coupling_size_MHz": 0.193, "highest_NQR_line_MHz": 0.147}, "H21": {"Vzz_1e21_V_per_m2": 2.68, "asymmetry": 0.22, "isotope": "2H", "quadrupole_coupling_size_MHz": 0.185, "highest_NQR_line_MHz": 0.149}, "H22": {"Vzz_1e21_V_per_m2": 2.83, "asymmetry": 0.05, "isotope": "2H", "quadrupole_coupling_size_MHz": 0.196, "highest_NQR_line_MHz": 0.149}, "H23": {"Vzz_1e21_V_per_m2": 2.91, "asymmetry": 0.04, "isotope": "2H", "quadrupole_coupling_size_MHz": 0.201, "highest_NQR_line_MHz": 0.153}, "H24": {"Vzz_1e21_V_per_m2": 2.84, "asymmetry": 0.07, "isotope": "2H", "quadrupole_coupling_size_MHz": 0.196, "highest_NQR_line_MHz": 0.15}, "O1": {"Vzz_1e21_V_per_m2": 11.7, "asymmetry": 0.18, "isotope": "17O", "quadrupole_coupling_size_MHz": 7.24, "highest_NQR_line_MHz": 2.16}, "O2": {"Vzz_1e21_V_per_m2": -13.9, "asymmetry": 0.12, "isotope": "17O", "quadrupole_coupling_size_MHz": 8.58, "highest_NQR_line_MHz": 2.57}, "O3": {"Vzz_1e21_V_per_m2": 15.3, "asymmetry": 0.29, "isotope": "17O", "quadrupole_coupling_size_MHz": 9.46, "highest_NQR_line_MHz": 2.79}, "O4": {"Vzz_1e21_V_per_m2": 17.7, "asymmetry": 0.07, "isotope": "17O", "quadrupole_coupling_size_MHz": 11.0, "highest_NQR_line_MHz": 3.29}, "O5": {"Vzz_1e21_V_per_m2": 15.8, "asymmetry": 0.12, "isotope": "17O", "quadrupole_coupling_size_MHz": 9.81, "highest_NQR_line_MHz": 2.93}, "O6": {"Vzz_1e21_V_per_m2": 15.3, "asymmetry": 0.31, "isotope": "17O", "quadrupole_coupling_size_MHz": 9.44, "highest_NQR_line_MHz": 2.78}, "O7": {"Vzz_1e21_V_per_m2": -14.0, "asymmetry": 0.12, "isotope": "17O", "quadrupole_coupling_size_MHz": 8.64, "highest_NQR_line_MHz": 2.59}, "O8": {"Vzz_1e21_V_per_m2": 11.8, "asymmetry": 0.21, "isotope": "17O", "quadrupole_coupling_size_MHz": 7.29, "highest_NQR_line_MHz": 2.17}, "O9": {"Vzz_1e21_V_per_m2": 11.5, "asymmetry": 0.26, "isotope": "17O", "quadrupole_coupling_size_MHz": 7.12, "highest_NQR_line_MHz": 2.11}, "O10": {"Vzz_1e21_V_per_m2": 17.6, "asymmetry": 0.09, "isotope": "17O", "quadrupole_coupling_size_MHz": 10.9, "highest_NQR_line_MHz": 3.27}, "O11": {"Vzz_1e21_V_per_m2": 15.6, "asymmetry": 0.09, "isotope": "17O", "quadrupole_coupling_size_MHz": 9.66, "highest_NQR_line_MHz": 2.89}, "O12": {"Vzz_1e21_V_per_m2": 11.5, "asymmetry": 0.21, "isotope": "17O", "quadrupole_coupling_size_MHz": 7.13, "highest_NQR_line_MHz": 2.12}, "N1": {"Vzz_1e21_V_per_m2": -9.27, "asymmetry": 0.46, "isotope": "14N", "quadrupole_coupling_size_MHz": 4.58, "highest_NQR_line_MHz": 3.96}, "N2": {"Vzz_1e21_V_per_m2": -9.48, "asymmetry": 0.46, "isotope": "14N", "quadrupole_coupling_size_MHz": 4.68, "highest_NQR_line_MHz": 4.05}, "S1": {"Vzz_1e21_V_per_m2": 2.58, "asymmetry": 0.72, "isotope": "33S", "quadrupole_coupling_size_MHz": 4.33, "highest_NQR_line_MHz": 2.34}, "S2": {"Vzz_1e21_V_per_m2": 2.37, "asymmetry": 0.66, "isotope": "33S", "quadrupole_coupling_size_MHz": 3.98, "highest_NQR_line_MHz": 2.13}, "I1": {"Vzz_1e21_V_per_m2": -57.5, "asymmetry": 0.33, "Vzz_axis": "at 56° to its shortest bond (to O)", "isotope": "127I", "quadrupole_coupling_size_MHz": 957, "highest_NQR_line_MHz": 281}, "I2": {"Vzz_1e21_V_per_m2": -57.0, "asymmetry": 0.32, "Vzz_axis": "at 56° to its shortest bond (to O)", "isotope": "127I", "quadrupole_coupling_size_MHz": 949, "highest_NQR_line_MHz": 279}}}, "ground_state": {"method": "r²SCAN+rVV10", "program": "dft", "energy_above_hull_meV_per_atom": 380, "magnetic_order": "none"}, "notes_on_the_results": {"notes": ["By Löwdin's projections, I1's p orbital along the axis of Vzz holds 1.26 electrons, and the two across it 0.91 each on average; I2's p orbital along the axis of Vzz holds 1.26 electrons, and the two across it 0.91 each on average. These counts move charge from anions to cations, so they compare only between sites with like neighbours, and to about 0.03 electron. In our tests such counts followed large changes of a gradient, but not always those of about 10%.", "Where the asymmetry is near 1, Vzz's sign and axis say little.", "The remaining notes are on the crystal's structure and ground state.", "Its volume ends 7% smaller than in the measured structure from which it began. The calculation leaves out thermal and zero-point expansion."]}, "run_times": {"this_property": ["r²SCAN+rVV10 single point with electric field gradients (62 atoms, 75 k-points): 56 s on 16 vCPUs (AMD EPYC).", "r²SCAN+rVV10 single point (62 atoms, 75 k-points): 92 s on 16 vCPUs (Intel Xeon).", "Together these used 39 vCPU-minutes."]}}